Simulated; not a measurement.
{"formula": "Pt5CuZn4", "space_group": "P4/mmm", "property": "Bader charges", "method": {"name": "r²SCAN, with Bader's analysis of the density", "program": "our DFT code", "known_error": "In our tests on over 100 crystals, our DFT code's and VASP's mean charges of an element differed by 0.01 e in the median, and by about 0.3 e at most, in perchlorates, where our DFT code's match a calculation with all the electrons."}, "notes": ["Sites are numbered by element in the order of the structure's list, and are given only where an element's atoms differ by 0.05 e or more.", "A Bader charge is not an oxidation state: in a salt it's usually smaller, and in an alloy it also counts how the atoms share the space.", "Our own script averages the atoms' charges, and gives any maximum of the density on a bond between two like atoms of a non-metal or metalloid to those atoms.", "Electrons between the atoms, as in an electride, count as an atom's unless the density has a maximum there.", "The values leave out spin–orbit coupling."], "values": {"mean_charges_e": {"Pt": -0.62, "Cu": 0.4, "Zn": 0.67}, "charges_of_unlike_sites_e": {"Pt1": -0.67, "Pt2": -0.66, "Pt3": -0.55}, "mean_basin_volumes_Å3": {"Pt": 18.0, "Cu": 10.2, "Zn": 10.0}}, "structure": {"cell": {"a": 2.852, "c": 17.206}, "sites": [["Pt", "1a", 0, 0, 0], ["Pt", "2g", 0, 0, 0.2015], ["Pt", "2g", 0, 0, 0.4015], ["Cu", "1d", 0.5, 0.5, 0.5], ["Zn", "2h", 0.5, 0.5, 0.101], ["Zn", "2h", 0.5, 0.5, 0.3033]], "relaxed_in": "r²SCAN", "starting_structure": "a calculated one from the Alexandria database"}, "ground_state": {"method": "r²SCAN", "program": "our DFT code", "energy_above_hull_meV_per_atom": 8, "magnetic_order": "none"}, "run_times": {"this_property": ["Our DFT code, r²SCAN single point with Bader charges (10 atoms, 576 k-points): 33 s on 4 vCPUs (AMD EPYC)."]}}